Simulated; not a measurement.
{"formula": "Na2CdSnS4", "space_group": "I-4", "property": "large polarons", "method": {"name": "r²SCAN+rVV10, by Fröhlich's model and Feynman's solution of it, from the band masses, the Born charges and the vibrations at Γ, with the response to a field in r²SCAN", "program": "dft", "known_error": "In our tests on six simple semiconductors and halides, the electrons' coupling lay within 20% of the value that follows from measurements in five (listed by Devreese, arXiv:cond-mat/0004497) and was half of it in CuCl (whose measured phonon we took from memory), and holes, edges of d or f bands and compounds of Pb, Bi or Po weren't tested."}, "notes": ["Spin–orbit coupling is left out. Where an edge is made of the levels of Sn, other than s levels, it can change that carrier's mass severalfold, and the other values change with the mass.", "Masses are in electron masses, at the polar phonons' energy from each band edge, and α is the Fröhlich coupling. The model leaves out short-range forces, which can trap a carrier whatever its α.", "The remaining notes are on the crystal's structure and ground state.", "The gap in r²SCAN+rVV10 is typically 20 to 30% too narrow, by our tests."], "values": {"electron_frohlich_coupling": 1.21, "electron_polaron_binding_meV": 40, "electron_polaron_mass_m_e": 0.4, "hole_frohlich_coupling": 1.94, "hole_polaron_binding_meV": 66, "hole_polaron_mass_m_e": 1.2, "mean_longitudinal_polar_phonon_meV": 33}, "structure": {"cell": {"a": 6.538, "c": 9.685}, "sites": [["Na", "2a", 0, 0, 0], ["Na", "2c", 0, 0.5, 0.25], ["Cd", "2b", 0, 0, 0.5], ["Sn", "2d", 0, 0.5, 0.75], ["S", "8g", 0.2122, 0.2657, 0.6243]], "relaxed_in": "r²SCAN+rVV10", "starting_structure": "a calculated one from the Materials Project"}, "ground_state": {"method": "r²SCAN+rVV10", "program": "dft", "energy_above_hull_meV_per_atom": 49, "magnetic_order": "none"}, "notes_on_the_results": {"notes": ["ε∞ is 4.24 and ε₀ is 7.57, and 1/ε∞ − 1/ε₀, as a mean over directions, is 0.103. The longitudinal polar modes that screen most lie between 22 and 47 meV.", "Electrons, at Γ: the conductivity mass is 0.32, and α uses ⟨√m⟩² = 0.32. Summed over the polar modes, α is 1.21, and with a mean phonon of 33 meV the length √(ħ/2mω) is 19.2 Å. The polaron is bound by 40.3 meV, and its mass is 0.40.", "Holes, at Γ: the conductivity mass is 0.76, and α uses ⟨√m⟩² = 0.84. Summed over the polar modes, α is 1.94, and with a mean phonon of 33 meV the length √(ħ/2mω) is 11.7 Å. The polaron is bound by 65.5 meV, and its mass is 1.2. With the band's anisotropy, the coupling is taken to add to the polaron's mass as α = 2.32 would in a round band. By direction and band, the masses run from about 0.38 to 1.4 or more, so one mass stands for them only roughly.", "The remaining notes are on the crystal's structure and ground state.", "The crystal's relaxation began in space group C2 with 8 atoms in the primitive cell, and ended within 0.03 Å of the higher symmetry of space group I-4."]}, "run_times": {"this_property": ["r²SCAN+rVV10 finite-difference Γ-point phonons with their ground state (8 atoms, 4×4×4 k-mesh): 58 s on 16 vCPUs (AMD EPYC).", "r²SCAN DFPT permittivity and Born charges with their ground state (8 atoms, 4×4×4 k-mesh, further k-points of its own for the field's response): 19 s on 16 vCPUs (AMD EPYC).", "r²SCAN+rVV10 single point with band energies (8 atoms, 48 k-points, bands at 98 k-points): 7 s on 16 vCPUs (AMD EPYC).", "Together these used 22 vCPU-minutes."]}}